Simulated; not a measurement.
{"formula": "Ti5In2Ga", "space_group": "I4/mmm", "property": "relaxed structure and formation energy", "method": {"name": "r²SCAN", "program": "dft", "known_error": "On alloys and other crystals with few anions or none in our tests, it missed measured formation enthalpies by 0.05 eV per atom and volumes by 1.5% on average. Its competing phases and elements may have used any of our builds. Put on one zero, their energies agreed within 0.13 meV per atom in nine of ten, but about one magnetic run in fifty ended in another state."}, "notes": ["A learned potential took the relaxation's first steps, and DFT finished it. No distortion of lower symmetry was looked for, except any that an order of spins or orbitals brings, so the crystal may be unstable against one.", "The hull is built from a list of measured and predicted phases of these elements, in the same method. Most of those were relaxed by a learned potential and then loosely by DFT, which in a few left the potential's cell as it was.", "In our tests the cohesive energies of 22 transition metals missed by 0.4 eV per atom on average, and a compound carries its elements' errors in proportion.", "The states at the Fermi level are averaged over about 0.1 eV.", "A label such as Ti1 counts that element's sites, in the structure's order.", "The formation energy is relative to ω-Ti (lower in r²SCAN than its usual form), tetragonal In and α-Ga.", "Our list of phases has no other structure of this formula, so none was compared.", "r²SCAN can give a metal moments that are too large, or that the real one lacks, and can choose the wrong order."], "caution": "Some of these results are doubtful; see the notes after them.", "structure": {"cell": {"a": 4.092, "c": 17.007}, "sites": [["Ti", "2a", 0, 0, 0], ["Ti", "8g", 0, 0.5, 0.1168], ["In", "4e", 0, 0, 0.2492], ["Ga", "2b", 0, 0, 0.5]], "relaxed_in": "r²SCAN", "before_relaxation": {"source": "a calculated one from the Alexandria database", "space_group": "I4/mmm", "cell": {"a": 4.092, "c": 17.008}, "sites": [["Ti", "2a", 0, 0, 0], ["Ti", "8g", 0, 0.5, 0.1155], ["In", "4e", 0, 0, 0.2493], ["Ga", "2b", 0, 0, 0.5]]}}, "values": {"formation_energy_eV_per_atom": -0.292, "energy_above_hull_meV_per_atom": 35, "cohesive_energy_eV_per_atom": 4.17, "band_gap_eV": 0.0, "states_at_fermi_level_per_eV_per_atom": 0.77, "unenhanced_sommerfeld_coefficient_mJ_per_K2_per_mol_of_atoms": 1.81, "density_g_per_cm3": 6.28, "volume_Å3_per_atom": 17.8, "magnetic_order": "antiferromagnetic", "kind_of_order_is_decided_in_this_method": false, "net_moment_μB_per_formula_unit": 0.0, "dimensions_of_bonding": 3, "is_polar": false, "nearest_neighbours_Å": {"Ti–Ga": 2.85, "Ti–Ti": 2.85, "In–In": 2.89}, "neighbours": {"Ti1": "8 Ti at 2.85 Å and 4 Ga at 2.89 Å [cuboctahedron]", "Ti2": "6 Ti (2 at 2.85 and 4 at 2.89 Å), 2 Ga at 2.85 Å and 4 In (2 at 3.04 and 2 at 3.06 Å) [cuboctahedron]", "In": "4 In at 2.89 Å and 8 Ti (4 at 3.04 and 4 at 3.06 Å) [cuboctahedron]", "Ga": "12 Ti (8 at 2.85 and 4 at 2.89 Å) [cuboctahedron]"}, "lowest_mixture_of_other_formulas": [{"formula": "Ti2In", "space_group": "I4/mmm", "share_of_atoms": 0.5, "formation_energy_eV_per_atom": -0.227, "structure_is_from": "OQMD"}, {"formula": "Ti5Ga3", "space_group": "I4/mcm", "share_of_atoms": 0.333, "formation_energy_eV_per_atom": -0.507, "structure_is_from": "the Materials Project"}, {"formula": "TiIn", "space_group": "P4/mmm", "share_of_atoms": 0.167, "formation_energy_eV_per_atom": -0.263, "structure_is_from": "the Materials Project"}], "energy_above_that_mixture_meV_per_atom": 35}, "notes_on_the_results": {"notes": ["The magnetic order is undecided, since the lowest states are too close to rank with confidence."]}, "run_times": {"relaxation_and_ground_state": ["The learned potential PET-MAD, first guess at the structure, which DFT may not use (8 atoms): 13 s on 4 vCPUs (AMD EPYC).", "r²SCAN single point (8 atoms, 64 k-points, spin-polarised): 33 s on 4 vCPUs (AMD EPYC).", "r²SCAN relaxation (8 atoms, 243 k-points, spin-polarised, 5 steps): 13 s on 16 vCPUs (AMD EPYC).", "r²SCAN single point, 10 runs (8 atoms): from 8 s (400 k-points, light settings) to 60 s (400 k-points, spin-polarised, light settings) on 4 vCPUs (AMD EPYC), summing to 5.4 min.", "r²SCAN single point, 8 runs (16 atoms, spin-polarised): from 11 s (196 k-points, light settings) to 30 s (288 k-points) on 16 vCPUs (AMD EPYC), summing to 2.8 min.", "r²SCAN single point with band energies (16 atoms, 288 k-points, bands at 103 k-points, spin-polarised): 28 s on 16 vCPUs (AMD EPYC).", "Together these used 80 vCPU-minutes."]}}